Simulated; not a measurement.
{"formula": "La2ScRhPd2Sn3", "space_group": "Amm2", "property": "electric field gradients and quadrupole couplings", "method": {"name": "r²SCAN", "program": "our DFT code", "known_error": "In our tests on 74 crystals, 83 quadrupole couplings of various elements lay typically 10% from the measured ones, and within 25% four times in five, though small ones can be far off."}, "notes": ["The gradients are for atoms at rest. Vzz is the tensor's principal value of largest size. A coupling is the size of eQVzz/h, for the isotope's tabulated quadrupole moment Q (Stone, IAEA, INDC(NDS)-0833, 2021). A site's number counts its element's sites in the structure's order.", "Spin–orbit coupling is left out, which can move the gradients at and beside Sn. In our tests it moved some heavy elements' by next to nothing, and Bi's in Bi₂Se₃ by over half.", "The gradient at Pd is what is left of large parts that cancel. In our repeats of gradients over 0.3 × 10²¹ V/m² that passed our other checks, our DFT code's and VASP's sizes differed by over a quarter at 3 of 36 sites of Pd and 12 of 55 of Pt."], "caution": "Some of these results are doubtful; see the notes after them.", "values": {"sites": {"La": {"Vzz_1e21_V_per_m2": 6.77, "asymmetry": 0.27, "isotope": "139La", "quadrupole_coupling_size_MHz": 33.7, "highest_NQR_line_MHz": 7.17}, "Sc": {"Vzz_1e21_V_per_m2": -0.74, "asymmetry": 0.18, "Vzz_axis": "along c (towards a neighbouring Rh)", "isotope": "45Sc", "quadrupole_coupling_size_MHz": 3.95, "highest_NQR_line_MHz": 0.844}, "Rh": {"Vzz_1e21_V_per_m2": -2.74, "asymmetry": 0.77}, "Pd": {"Vzz_1e21_V_per_m2": 16.9, "asymmetry": 0.14, "isotope": "105Pd", "quadrupole_coupling_size_MHz": 270, "highest_NQR_line_MHz": 80.8}, "Sn1": {"Vzz_1e21_V_per_m2": 12.2, "asymmetry": 0.62}, "Sn2": {"Vzz_1e21_V_per_m2": -8.12, "asymmetry": 0.98}}}, "structure": {"cell": {"a": 4.091, "b": 13.138, "c": 7.509}, "sites": [["La", "4d", 0, 0.2053, 0], ["Sc", "2a", 0, 0, 0.3961], ["Rh", "2a", 0, 0, 0.7767], ["Pd", "4e", 0.5, 0.1566, 0.2955], ["Sn", "2b", 0.5, 0, 0.0448], ["Sn", "4e", 0.5, 0.1212, 0.6611]], "relaxed_in": "r²SCAN", "starting_structure": "a calculated one from the Open Quantum Materials Database"}, "ground_state": {"method": "r²SCAN", "program": "our DFT code", "energy_above_hull_meV_per_atom": 48, "magnetic_order": "none"}, "notes_on_the_results": {"notes": ["At La, Rh, Pd, Sn1 and Sn2, a coarser mesh of k-points may change the gradient by up to a quarter, or by 0.04 × 10²¹ V/m² where it is small.", "Where the asymmetry is near 1, Vzz's sign and axis say little."]}, "run_times": {"this_property": ["Our DFT code, r²SCAN single point with electric field gradients, 2 runs (9 atoms): 29 s (1,040 k-points) and 40 s (1,920 k-points) on 16 vCPUs (AMD EPYC)."]}}